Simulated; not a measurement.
{"formula": "Bi2In4S9", "space_group": "P-3c1", "property": "point defect", "of": {"defect": "Sn on Bi's site"}, "method": {"name": "HSE06 supercell at one k-point, with the atoms held where r²SCAN left them after a search in PBEsol, and corrected for its size", "program": "VASP 6.6.1, with our DFT code for the band gap and the permittivities, and pydefect 0.10.1 for the correction"}, "notes": ["Charges from +1 to −1 were calculated, in a supercell of 90 atoms whose images lie 11.7 Å apart. There, at one mean-value k-point, away from Γ, VASP relaxed nine defect structures with PBEsol, and then, with r²SCAN, the best at each charge that the defect held. A relaxation stops, often at its first step in the second functional, once it is predicted to gain under 4 meV more in the first or 8 meV in the second, and that gain is counted. One that runs out of steps may have up to 50 meV left. The size correction (after Kumagai and Oba) uses a static permittivity of 25 to 29 by axis.", "Only the nearest neighbours are listed, so longer bonds may be left out.", "The remaining notes are on the crystal's structure and ground state.", "Without spin–orbit coupling, the gap in r²SCAN of a compound of Pb, Bi or Po can be far wider than the real one, as it is in PbTe and Bi₂Te₃.", "With spin–orbit coupling a gap in r²SCAN is usually too narrow, so it needn't be nearer the real one than the gap without."], "caution": "Some of these results are doubtful; see the notes after them.", "values": {"host_band_gap_eV": 1.95, "stable_charges": [1, -1], "further_charges_may_be_stable": true, "transition_levels": [{"charges": "+1/-1", "above_valence_band_eV": 1.22, "below_conduction_band_eV": 0.73}]}, "structure": {"cell": {"a": 6.765, "c": 18.208}, "sites": [["Bi", "4c", 0, 0, 0.146], ["In", "4d", "1/3", "2/3", 0.0199], ["In", "4d", "1/3", "2/3", 0.3154], ["S", "6f", 0.32, 0, 0.25], ["S", "12g", 0.0343, 0.3829, 0.919]], "relaxed_in": "r²SCAN", "starting_structure": "a calculated one from the Alexandria database"}, "ground_state": {"method": "r²SCAN", "program": "our DFT code", "energy_above_hull_meV_per_atom": 54, "magnetic_order": "none"}, "notes_on_the_results": {"notes": ["VASP then ran HSE06 on four of the defect's structures and on the perfect cell, with the atoms held. Those are the states that were stable in r²SCAN or might become so, and the hybrid hasn't tested any other charge. The valence-band top is the perfect cell's highest level, moved by r²SCAN's step from its k-point to the true top, and the gap of 2.0 eV is HSE06's by our DFT code. These values leave out spin–orbit coupling, which narrows the ground state's gap by 0.22 eV.", "As the Fermi level rises through the gap, the defect's charge goes from +1 to −1. (+1/−1) lies 1.22 eV above the valence-band top and 0.73 eV below the conduction-band bottom. It takes more than one electron at once, but there the charge 0 lies 0.05 eV higher, so near that a negative U isn't shown.", "Counting from the valence-band top, the study from r²SCAN's energies, in the same gap, has (+1/0) at 1.13 eV; (0/−1) unsettled at 1.34 eV. That study's energy at a charge of 0 isn't plain r²SCAN's, whose self-interaction tends to spread a carrier. The trapped electron's energy is taken from its orbital, as calculated in the same structure without that carrier. Not all of that study's levels are settled.", "At a charge of −1, it has 6 S at 2.76 to 2.91 Å, where Bi had 6 S at 2.75 to 2.88 Å. At a charge of +1, it has 6 S at 2.57 to 2.70 Å, where Bi had 6 S at 2.75 to 2.88 Å.", "With self-interaction taken out, the study in r²SCAN traps an electron 0.82 eV from the conduction-band bottom, at a charge of 0. Methods can differ by half an eV or more on such a carrier, even on one structure.", "The remaining notes are on the crystal's structure and ground state.", "Another structure of this formula, a measured one (COD 2107395) in space group P2_1/m, lies 48 meV per atom below the crystal.", "The ground state's band edges weren't searched for again with spin–orbit coupling, so its gap with that may be too wide."], "on_the_method": {"known_error": "Twenty donors' levels were 0.13 eV from measured ones on average, but the eight deeper than 0.1 eV were 0.3 off and the worst 1.2."}}, "run_times": {"this_property": ["Our DFT code, r²SCAN single point (30 atoms, 36 k-points): 20 s on 4 vCPUs (AMD EPYC).", "Our DFT code, HSE06 single point with band energies (30 atoms, 36 k-points, bands at 2 k-points): 3.6 min on 32 vCPUs (AMD EPYC).", "Our DFT code, r²SCAN single point with band energies (30 atoms, 36 k-points, bands at 4 k-points): 18 s on 16 vCPUs (AMD EPYC).", "Our DFT code, r²SCAN DFPT Γ-point phonons, permittivity and Born charges with their ground state (30 atoms, 36 k-points, further k-points of its own for the field's response): 2.3 min on 16 vCPUs (AMD EPYC).", "pydefect, finite-size charge corrections, 16 runs: 2 to 4 s each on 4 vCPUs (AMD EPYC), summing to 40 s.", "Its runs, timed or not, include those on the perfect crystal, and the semilocal search for the defect's structures."]}}